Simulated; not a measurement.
{"formula": "LuMoO4Cl", "space_group": "P-1", "property": "quasiparticle band gap", "method": {"name": "G₀W₀ from r²SCAN with the DFT code's correction for the incomplete basis and the self-energy's off-diagonal terms, without phonons or spin–orbit coupling, but for the values that name the coupling", "program": "The DFT code, with the basis correction and the off-diagonal terms from", "known_error": "In our tests on 3 compounds of Lu, G₀W₀ from r²SCAN with the basis correction and the self-energy's diagonal alone was 0.5 eV (8%) wider than the one measured band gap, of 5.79 eV. It lay from 0 to 0.12 eV below the 2 measured optical gaps, which excitons can lower, and differed from them by 4% in the median. Spin–orbit coupling was included in 2 of those tests. This record also has the off-diagonal terms, which usually narrow the gaps of Lu's oxides. With them and with spin–orbit coupling, in one compound of Lu, G₀W₀ from r²SCAN was 0.1 eV (1%) wider than the one measured band gap, of 5.79 eV."}, "notes": ["For the gap with spin–orbit coupling, each band edge is moved as the coupling moves it in r²SCAN.", "r²SCAN puts lutetium's filled 4f level too high, so the change that the coupling makes there may be far too large.", "Excitons absorb light below this gap: by some tens of meV in a covalent semiconductor, by up to several tenths of an eV in an oxide, and by 1 to 4 eV where molecular ions or separate groups, such as NO₂⁻ or VO₄³⁻, hold them.", "Coordinates of k are in the reciprocal axes of the conventional cell."], "values": {"band_gap_eV": 5.49, "gap_type": "indirect", "valence_top_at": "zone-boundary point k = (0, 0.5, 0)", "conduction_bottom_at": "zone-boundary point k = (0, 0, 0.5)", "least_direct_gap_eV": 5.65, "least_direct_gap_at": "zone-boundary point k = (0, 0, 0.5)", "numerical_error_eV": 0.25, "quasiparticle_weight_at_valence_top": 0.79, "quasiparticle_weight_at_conduction_bottom": 0.79, "gap_between_the_same_states_in_r²SCAN_eV": 3.23, "gap_between_the_same_states_with_bare_exchange_eV": 12.6, "band_gap_with_spin_orbit_eV": 5.48, "least_direct_gap_with_spin_orbit_eV": 5.64}, "structure": {"cell": {"a": 5.879, "b": 6.468, "c": 6.848, "alpha": 73.78, "beta": 77.56, "gamma": 70.9}, "sites": [["Lu", "2i", 0.2414, 0.2, 0.3693], ["Mo", "2i", 0.3799, 0.3554, 0.7667], ["O", "2i", 0.0941, 0.5207, 0.6954], ["O", "2i", 0.3537, 0.2483, 0.0318], ["O", "2i", 0.4206, 0.4774, 0.3011], ["O", "2i", 0.4789, 0.1325, 0.6281], ["Cl", "2i", 0.007, 0.0282, 0.7297]], "relaxed_in": "r²SCAN", "starting_structure": "a calculated one from the Materials Project"}, "ground_state": {"method": "r²SCAN", "program": "dft", "energy_above_hull_meV_per_atom": 0, "band_gap_eV": 3.23, "magnetic_order": "none"}, "notes_on_the_results": {"notes": ["On 32 k-points, with the screening and the empty bands cut off at 100 eV, G₀W₀'s gap is an unconverged 5.74 eV between the two states that form the edges with the basis correction, but before the bands mix. Extrapolating the mesh, from 12 and 32 points, changes that by 0.00 eV. The DFT code's own correction for the incomplete basis, taken from two further runs on that finer mesh, one without it and one with it and with the program's own choice of bands and screening cutoff, changes it by −0.19 eV. The self-energy's off-diagonal terms, which let the bands mix, are from one more run on that mesh, and change the gap by −0.05 eV. The numerical error is about ±0.25 eV, mostly from the basis. The basis's share of that error isn't measured for this crystal, but is taken as 40% of the correction, and at least 0.25 eV. That of the mixing isn't estimated, and is left out.", "Where r²SCAN mixes Lu's filled 4f levels into the valence top, the off-diagonal terms can undo part of that and raise the top, though no second code has checked by how much.", "The weights Z, the gaps between the same states and any remark on the bands' order are for the states before they mix.", "The compact f levels of Lu converge very slowly with the basis in GW, so where they form a band edge, the gap rests on the DFT code's correction for that basis, and may be off by a few tenths of an eV. Its accuracy isn't established for Lu, where the error may be larger.", "Spin–orbit coupling changes r²SCAN's gap by under 0.02 eV.", "The quasiparticle equation is linearised, but for the off-diagonal terms' effect, which is the difference between its roots with and without them. The weights Z are from the runs without the basis correction.", "The DFT code gives the quasiparticle levels and their correction for the basis, and our own scripts extrapolate them in k-points and interpolate them onto a denser mesh of k-points."]}, "run_times": {"this_property": ["G₀W₀@r²SCAN quasiparticle energies with their ground state (14 atoms, 12 k-points, 601 bands, 100 eV screening cutoff): 58 s on 4 vCPUs (Intel Xeon).", "G₀W₀@r²SCAN quasiparticle energies with their ground state (14 atoms, 32 k-points, 601 bands, 100 eV screening cutoff): 55 s on 16 vCPUs (AMD EPYC).", "r²SCAN single point with band energies (14 atoms, 48 k-points, bands at 18 k-points): 28 s on 4 vCPUs (Intel Xeon).", "G₀W₀@r²SCAN quasiparticle energies without the basis correction, with their ground state (14 atoms, 32 k-points, 601 bands, 100 eV screening cutoff): 3.0 min on 4 vCPUs (Intel Xeon).", "G₀W₀@r²SCAN quasiparticle energies with the basis correction, with their ground state (14 atoms, 32 k-points, 416 bands, 100 eV screening cutoff): 3.7 min on 4 vCPUs (Intel Xeon).", "G₀W₀@r²SCAN quasiparticle energies with the basis correction and off-diagonal terms, with their ground state (14 atoms, 32 k-points, 416 bands, 100 eV screening cutoff): 5.7 min on 4 vCPUs (Intel Xeon).", "r²SCAN+SOC single point with band energies (14 atoms, 48 k-points, with a search for the band edges over many further k-points): 18 s on 16 vCPUs (AMD EPYC).", "Together these used 75 vCPU-minutes."]}}